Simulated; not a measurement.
{"formula": "MnGeTeO6", "space_group": "P312", "property": "infrared spectrum", "method": {"name": "r²SCAN+U (U = 1.7 eV on Mn), from the harmonic vibrations at Γ and the Born charges, with those charges from Berry phases, and with the electronic permittivity in HSE06", "program": "dft", "known_error": "In our tests of r²SCAN on 200 measured infrared and Raman lines of 41 crystals, half of the frequencies were within 1.6% and nine in ten within 7%, soft ones worst, but no intensity was compared with a measurement; none of those tests was on a magnet."}, "notes": ["In our tests HSE06's electronic permittivity was 5% below the measured one in MnO, and 7 to 25% below PBEsol+U's in four oxides.", "By symmetry, the optical modes are 3A1, seen in Raman spectra alone; 5A2, seen in infrared spectra alone; and 8E, seen in both Raman and infrared spectra.", "Only a few kinds of bond are examined in naming a mode's motion, so it may also stretch others.", "The magnetic order has less symmetry than the atoms, and the modes are averaged over its domains, so any splitting that it causes is left out.", "The lines are at their harmonic, transverse frequencies. Stability away from Γ wasn't calculated. Intensities are areas, averaged over directions and for a mole of the formula as it's written. A relative one has the largest as 100, and is null where symmetry forbids the line. Brackets give the direction of the field that is absorbed. Only the main shares of the kinetic energy are given.", "The values leave out spin–orbit coupling.", "The remaining notes are on the crystal's structure and ground state.", "In our tests on oxides of divalent Mn or Ni, the gap in r²SCAN with a U was mostly too narrow, by up to 1.8 eV.", "r²SCAN+U can choose the wrong magnetic order, or give one to a crystal that really has none."], "values": {"infrared_active_lines": 13, "strongest_line_cm-1": 534, "its_intensity_km_per_mol": 2068, "total_intensity_km_per_mol": 5744, "highest_polar_longitudinal_frequency_cm-1": 746, "lines": [{"frequency_cm-1": 158, "symmetry": "A2 (∥ c)", "relative_intensity": 0, "raman_active": false, "kinetic_energy": "Ge 56%, Te 38%"}, {"frequency_cm-1": 167, "symmetry": "E (⊥ c)", "relative_intensity": 12, "raman_active": true, "kinetic_energy": "Mn 84%"}, {"frequency_cm-1": 170, "symmetry": "A2 (∥ c)", "relative_intensity": 12, "raman_active": false, "kinetic_energy": "Mn 77%, O 18%"}, {"frequency_cm-1": 279, "symmetry": "E (⊥ c)", "relative_intensity": 0, "raman_active": true, "kinetic_energy": "O 92%"}, {"frequency_cm-1": 311, "symmetry": "A2 (∥ c)", "relative_intensity": 0, "raman_active": false, "kinetic_energy": "O 85%"}, {"frequency_cm-1": 335, "symmetry": "E (⊥ c)", "relative_intensity": 65, "raman_active": true, "kinetic_energy": "O 82%"}, {"frequency_cm-1": 360, "symmetry": "E (⊥ c)", "relative_intensity": 1, "raman_active": true, "kinetic_energy": "Ge 53%, Te 33%"}, {"frequency_cm-1": 391, "symmetry": "A1", "relative_intensity": null, "raman_active": true, "kinetic_energy": "O 100%"}, {"frequency_cm-1": 478, "symmetry": "E (⊥ c)", "relative_intensity": 26, "raman_active": true, "kinetic_energy": "O 95%", "motion": "stretches Ge–O"}, {"frequency_cm-1": 534, "symmetry": "E (⊥ c)", "relative_intensity": 100, "raman_active": true, "kinetic_energy": "O 90%", "motion": "stretches Ge–O"}, {"frequency_cm-1": 545, "symmetry": "A2 (∥ c)", "relative_intensity": 27, "raman_active": false, "kinetic_energy": "O 79%, Ge 16%", "motion": "stretches Ge–O"}, {"frequency_cm-1": 613, "symmetry": "E (⊥ c)", "relative_intensity": 0, "raman_active": true, "kinetic_energy": "O 100%", "motion": "stretches Te–O"}, {"frequency_cm-1": 642, "symmetry": "A2 (∥ c)", "relative_intensity": 24, "raman_active": false, "kinetic_energy": "O 85%", "motion": "stretches Te–O"}, {"frequency_cm-1": 655, "symmetry": "A1", "relative_intensity": null, "raman_active": true, "kinetic_energy": "O 100%", "motion": "stretches Ge–O"}, {"frequency_cm-1": 695, "symmetry": "E (⊥ c)", "relative_intensity": 9, "raman_active": true, "kinetic_energy": "O 96%", "motion": "stretches Te–O"}, {"frequency_cm-1": 701, "symmetry": "A1", "relative_intensity": null, "raman_active": true, "kinetic_energy": "O 100%", "motion": "stretches Te–O"}]}, "structure": {"cell": {"a": 5.012, "c": 4.697}, "sites": [["Mn", "1a", 0, 0, 0], ["Ge", "1d", "1/3", "2/3", 0.5], ["Te", "1f", "2/3", "1/3", 0.5], ["O", "6l", 0.0045, 0.3655, 0.7235]], "relaxed_in": "r²SCAN+U (U = 1.7 eV on Mn)", "starting_structure": "a calculated one from the Open Quantum Materials Database"}, "ground_state": {"method": "r²SCAN+U", "program": "dft", "energy_above_hull_meV_per_atom": 0, "magnetic_order": "antiferromagnetic"}, "notes_on_the_results": {"notes": ["The Born charges, as means over directions and each element's atoms, are 2.68 for Mn, 3.82 for Ge, 4.80 for Te and −1.88 for O. A line's dipole needn't follow from the mean Born charges, since their principal values run from 2.59 to 4.44 for Ge, from 3.70 to 5.35 for Te and from −2.39 to −1.17 for O."]}, "run_times": {"this_property": ["r²SCAN+U finite-difference Γ-point phonons with their ground state (36 atoms, 36 k-points, spin-polarised): 73 min on 16 vCPUs (Intel Xeon).", "r²SCAN+U single point with Berry-phase polarisation, 55 runs (36 atoms, 5×5×5 k-mesh, spin-polarised): 43 s to 4.2 min each on 16 vCPUs, summing to 2.1 h.", "HSE06 single point (36 atoms, 12 k-points, spin-polarised): 78 s on 16 vCPUs (AMD EPYC).", "HSE06 DFPT permittivity and Born charges with their ground state (36 atoms, 12 k-points, further k-points of its own for the field's response, spin-polarised): 12 min on 32 vCPUs (Intel Xeon).", "Together these used 59 vCPU-hours."]}}